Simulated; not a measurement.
{"formula": "NiZnSn", "space_group": "P4/nmm", "property": "relaxed structure and formation energy", "method": {"name": "r²SCAN", "program": "dft", "known_error": "On alloys and other crystals with few anions or none in our tests, it missed measured formation enthalpies by 0.05 eV per atom and volumes by 1.5% on average. Its competing phases and elements may have used any of our builds. Put on one zero, their energies agreed within 0.13 meV per atom in nine of ten, but about one magnetic run in fifty ended in another state."}, "notes": ["A learned potential took the relaxation's first steps, and DFT finished it. No distortion of lower symmetry was looked for, except any that an order of spins or orbitals brings, so the crystal may be unstable against one.", "The values with spin–orbit coupling rest on a further run, with no atom moved. All the others leave it out.", "The hull is built from a list of measured and predicted phases of these elements, in the same method. Most of those were relaxed by a learned potential and then loosely by DFT, which in a few left the potential's cell as it was.", "In our tests the cohesive energies of 22 transition metals missed by 0.4 eV per atom on average, and a compound carries its elements' errors in proportion.", "The states at the Fermi level are averaged over about 0.1 eV.", "The formation energy is relative to ferromagnetic fcc Ni, hcp Zn and grey Sn.", "r²SCAN puts grey tin, the reference for Sn, about 0.1 eV per atom too far below white tin, the metal (against the real difference in Mehl et al., arXiv:2010.07168). So a metal's formation energy can be about 0.1 eV too high for each Sn atom, as our fit to measured intermetallics also finds, with a wide scatter. That changes its energy above the hull only where elemental Sn is a competing phase."], "caution": "Some of these results are doubtful; see the notes after them.", "values": {"formation_energy_eV_per_atom": -0.134, "energy_above_hull_meV_per_atom": 62, "cohesive_energy_eV_per_atom": 3.26, "band_gap_eV": 0.0, "states_at_fermi_level_per_eV_per_atom": 0.49, "unenhanced_sommerfeld_coefficient_mJ_per_K2_per_mol_of_atoms": 1.17, "density_g_per_cm3": 8.22, "volume_Å3_per_atom": 16.35, "magnetic_order": "none", "formation_energy_with_spin_orbit_eV_per_atom": -0.133, "band_gap_with_spin_orbit_eV": 0.0, "states_at_fermi_level_with_spin_orbit_per_eV_per_atom": 0.5, "dimensions_of_bonding": 3, "is_polar": false, "nearest_neighbours_Å": {"Ni–Zn": 2.52, "Ni–Sn": 2.64}, "neighbours": {"Ni": "4 Zn at 2.52 Å, 4 Sn at 2.64 Å and 4 Ni at 2.89 Å [distorted cuboctahedron]", "Zn": "4 Ni at 2.52 Å and 5 Sn (1 at 2.72 and 4 at 2.90 Å)", "Sn": "4 Ni at 2.64 Å and 5 Zn (1 at 2.72 and 4 at 2.90 Å)"}, "shortest_distances_of_other_pairs_Å": {"Sn–Sn": 3.83}, "lowest_mixture_of_other_formulas": [{"formula": "Ni2Zn3Sn2", "space_group": "P6_3/mmc", "share_of_atoms": 0.778, "formation_energy_eV_per_atom": -0.192, "structure_is_by_analogy": true}, {"formula": "NiSn", "space_group": "P6_3/mmc", "share_of_atoms": 0.222, "formation_energy_eV_per_atom": -0.21}], "energy_above_that_mixture_meV_per_atom": 62}, "structure": {"origin_choice": 2, "cell": {"a": 4.086, "c": 5.874}, "sites": [["Ni", "2a", 0.75, 0.25, 0], ["Zn", "2c", 0.25, 0.25, 0.2508], ["Sn", "2c", 0.25, 0.25, 0.7144]], "relaxed_in": "r²SCAN", "before_relaxation": {"source": "a calculated one from the Alexandria database", "space_group": "P2_1/m", "cell": {"a": 4.125, "b": 4.144, "c": 5.947, "beta": 90.66}, "sites": [["Ni", "2e", 0.2502, 0.25, 0.0001], ["Zn", "2e", 0.7538, 0.25, 0.2509], ["Sn", "2e", 0.7459, 0.25, 0.7124]]}}, "notes_on_the_results": {"notes": ["The crystal's relaxation began in space group P2_1/m with 6 atoms in the primitive cell, and ended within 0.03 Å of the higher symmetry of space group P4/nmm.", "Another structure of this formula, one from OQMD in space group F-43m, lies 26 meV per atom below the crystal. That structure has a formation energy of −0.161 eV per atom and 17.0 Å³ per atom, and is listed with 3 atoms in its primitive cell. On its own mesh of k-points, that structure's gap is zero in r²SCAN.", "No lower state came from starting with parallel or opposed spins."]}, "run_times": {"relaxation_and_ground_state": ["The learned potential PET-OMat, first guess at the structure, which DFT may not use (6 atoms): 8 s on 4 vCPUs (Intel Xeon).", "r²SCAN single point, 9 runs (6 atoms): from 10 s (360 k-points, light settings) to 29 s (350 k-points, spin-polarised, light settings) on 4 vCPUs (AMD EPYC), summing to 2.3 min.", "r²SCAN single point, 4 runs (12 atoms, spin-polarised, light settings): from 6 s (168 k-points) to 15 s (180 k-points) on 16 vCPUs (AMD EPYC), summing to 39 s.", "r²SCAN relaxation, 2 runs (6 atoms): 12 s (378 k-points, 7 steps) and 21 s (864 k-points, 6 steps) on 16 vCPUs (AMD EPYC).", "r²SCAN single point with band energies (6 atoms, 480 k-points, bands at 380 k-points): 7 s on 16 vCPUs (AMD EPYC).", "r²SCAN single point with density of states (6 atoms, 245 k-points, 1,960-point k-mesh for the density of states): 11 s on 4 vCPUs (AMD EPYC).", "r²SCAN+SOC single point with density of states (6 atoms, 245 k-points, 1,960-point k-mesh for the density of states): 19 s on 16 vCPUs (AMD EPYC).", "Together these used 37 vCPU-minutes."]}}